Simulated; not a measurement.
{"formula": "RbTlSe5", "space_group": "Cm", "property": "band gap", "method": {"name": "HSE06, without phonons or spin–orbit coupling, but for the values that name the coupling", "program": "dft", "known_error": "In our tests on 150 semiconductors to which it gave 1 to 4 eV, HSE06 missed the measured gap by 0.3 eV on average, and was up to about 1 eV too narrow in ionic ones."}, "notes": ["HSE06's band edges were sought on its k-mesh, at points where the ground state's bands lie at or near their edges, and where its own levels pointed to a narrower gap. So a place that symmetry doesn't fix is usually taken from those bands, and is only rough.", "The change that spin–orbit coupling makes to the gap is from HSE06 made self-consistent with it.", "In our tests on 16 gaps under 4 eV, HSE06 with the coupling was 0.2 eV narrower than measured on average, and it can be 1 eV narrower in an ionic crystal.", "Coordinates of k are in the reciprocal axes of the conventional cell."], "structure": {"cell": {"a": 10.733, "b": 8.403, "c": 5.012, "beta": 116.44}, "sites": [["Rb", "2a", 0, 0, 0], ["Tl", "2a", 0.3706, 0, 0.7191], ["Se", "2a", 0.6782, 0, 0.3397], ["Se", "4b", 0.0863, 0.2748, 0.595], ["Se", "4b", 0.261, 0.2682, 0.0929]], "relaxed_in": "r²SCAN+rVV10", "starting_structure": "a calculated one from the Open Quantum Materials Database"}, "values": {"band_gap_eV": 1.22, "gap_type": "indirect", "valence_top_at": "Γ", "conduction_bottom_at": "near k = (0, 0.49, 0.5)", "least_direct_gap_eV": 1.44, "least_direct_gap_at": "near k = (0.47, 0, 0.29)", "band_gap_with_spin_orbit_eV": 1.15, "least_direct_gap_with_spin_orbit_eV": 1.38}, "ground_state": {"method": "r²SCAN+rVV10", "program": "dft", "energy_above_hull_meV_per_atom": 17, "band_gap_eV": 0.78, "band_gap_with_spin_orbit_eV": 0.72, "magnetic_order": "none"}, "run_times": {"this_property": ["HSE06 single point with band energies, 2 runs (7 atoms): 13 s (24 k-points, bands at 1 k-point) and 48 s (90 k-points, bands at 10 k-points) on 16 vCPUs (Intel Xeon).", "HSE06+SOC single point with band energies (7 atoms, 24 k-points, bands at 1 k-point): 2.2 min on 16 vCPUs (Intel Xeon).", "Together these used 52 vCPU-minutes."]}}